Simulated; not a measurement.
{"formula": "Mg2Al", "space_group": "P-62m", "property": "orbital make-up of the electronic states", "method": {"name": "r²SCAN, with Löwdin's projections of the states", "program": "our DFT code", "known_error": "In our tests on 61 crystals, our DFT code and VASP agreed within 0.05 eV on a centre and 1 point on a share nine times in ten, but another choice of orbitals often changes a share by 10 to 60% of itself, and typically moves a centre by 0.1 eV, or by 0.3 for an early metal's d and 0.7 for a metal's p."}, "notes": ["Our DFT code projects the states on free atoms' orbitals, made orthogonal by Löwdin's method, and our own script averages over energy, so counts and shares are approximate.", "A shell's centre is the mean energy of the middle 80% of its filled states, over all its element's atoms, and its marks are the means around their 10% and 90% points. Its count includes its share of the bonds, so a formally empty shell has one too.", "Energies are from the Fermi level, and states are counted down to −17 eV. A shell may have gaps between its marks, so its centre is a mean and needn't be a level. Weight in a distant band can pull a mark far out, and the centre too.", "Densities of states are of both spins, and are converged to about 5%, except beside narrow peaks and in dips. Those at the Fermi level are averaged over about 0.1 eV, so beside a steep edge they take in its tail."], "caution": "Some of these results are doubtful; see the notes after them.", "structure": {"cell": {"a": 8.161, "c": 3.168}, "sites": [["Mg", "3f", 0.37, 0, 0], ["Mg", "3g", 0.707, 0, 0.5], ["Al", "1a", 0, 0, 0], ["Al", "2d", "1/3", "2/3", 0.5]], "relaxed_in": "r²SCAN", "starting_structure": "a calculated one from the Alexandria database"}, "values": {"filled_shells": {"Al 3p": {"electrons_per_atom": 3.3, "centre_eV": -2.66, "lower_mark_eV": -5.6, "upper_mark_eV": -0.6}}, "states_at_the_fermi_level_per_eV_per_atom": 0.37, "mean_states_per_eV_per_atom_in_ranges_from_the_fermi_level": {"−1.5 to 0 eV": 0.36, "−0.3 to 0 eV": 0.43, "0 to 0.3 eV": 0.35, "0 to 1.5 eV": 0.38}, "shares_at_the_fermi_level_percent": {"Al 3p": 45, "the rest": 55}, "states_at_the_fermi_level_per_eV_per_atom_of_its_element": {"Al 3p": 0.5}}, "ground_state": {"method": "r²SCAN", "program": "our DFT code", "energy_above_hull_meV_per_atom": 27, "magnetic_order": "none"}, "notes_on_the_results": {"notes": ["Within 1.5 eV of the Fermi level the density of states, per eV and atom and averaged over about 0.1 eV, is highest (0.45) at −0.20 eV. Within 1.5 eV of the Fermi level it is lowest (0.28) at −1.00 eV.", "The rest of the states lies in shells that aren't named, such as most elements' outer s, or in no orbital, as between the atoms. At the Fermi level it is so large that the named shells are a poor description. Most metals' empty p shells aren't projected on, so their neighbours' counts and shares take in part of that weight."]}, "run_times": {"this_property": ["Our DFT code, r²SCAN single point with density of states (9 atoms, 275 k-points, 2,100-point k-mesh for the density of states): 16 s on 16 vCPUs (AMD EPYC)."]}}